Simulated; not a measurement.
{"material": "amorphous In₂O₃", "defect": "Ca in place of In", "method": "These results are calculated by density functional theory, in the hybrid HSE06 unless a key names another functional. The film is modelled by 6 periodic cells, with no surface, which were chosen from 8 for a low energy and a wide gap. First the learned potential PET-MAD-S 1.6 quenched them from the melt at about 60 K/ps, with springs to keep hot anions from pairing. r²SCAN then aged each by keeping whichever of over 100 local disturbances lowered it, and r²SCAN+rVV10 relaxed it to zero stress. Plain r²SCAN then relaxed its atoms once more. Each site is a random In atom of a cell. The film only relaxes about the defect, and isn't melted or annealed with it, so an impurity that was there during growth may be bonded otherwise. Our plane-wave PAW DFT code relaxed each charge at fixed volume and spin, first in r²SCAN (500 eV) from distorted starts and from the neighbouring charges' structures, and then in HSE06 (450 eV) from the best of those, at the k-point (¼, ¼, ¼), with Γ too for the band edges. Spin–orbit coupling and zero-point motion are left out. Charged cells have Kumagai and Oba's correction, and vertical levels that of Gake et al., both in our own code, with the film's dielectric constants from perturbation theory in r²SCAN, at Γ in one to three of its cells.", "known_error": "In our tests, mostly on vacancies, H and main-group guests in oxides and nitrides, a site's thermodynamic level in HSE06 moved by 0.05 eV in VASP at the same structures (root mean square), by 0.2 in a cell four times as large, and by 0.2 with 60% more starts, which moved a mean of six sites by 0.1. Most hardly moved, and a few by 1 eV or more. Those starts moved HSE06's vertical levels by 0.4 eV, and formation energies in both HSE06 and r²SCAN by 0.2, apart from two sites in Si₃N₄. Where we compared them, HSE06's gaps of such cells lay from about 1.5 eV under measured ones (SiO₂ and AlN) to about 1 over (Nb₂O₅), so whether a level near an edge is in a real film's gap isn't settled.", "check_against_measurements": "In HSE06, eleven vertical levels in amorphous oxides were 0.9 eV from measured absorption, photoemission and detrapping energies (root mean square), which misses our bar of 0.6, though an absorption also has the attraction that these leave out. The error in a change was 1.2 eV, against 2.1 for predicting none. HSE06's thermodynamic levels in two silicate glasses failed against redox potentials in melts: under 80% of pairs were in order, and changes were worse than predicting none. A melt compensates each charge and these cells don't, and the errors follow the defect's charge, by about 1 eV for each unit.", "definitions": "A level is the Fermi level at which two relaxed charges are equal in energy, whatever barrier lies between them. A vertical level keeps the atoms of its first charge, and has no attraction between electron and hole. Each method's edges are its own highest filled and lowest empty levels of the same cell with nothing added. They can be tail states, and they and the film's own traps can lie on the miscoordinated atoms that a fast quench leaves. U is the level at which a charge gains an electron less that at which it loses one. It is given only at sites where every carrier is on or beside the defect, and the spin on the Ca changes in both steps with no bond between anions made or broken, so its mean needn't be the difference of the mean levels. A carrier counts as spread if under about half of it lies in a sphere of 15 atoms' volume. So small a cell can't hold a shallow, hydrogen-like state. A state with no unpaired electron is spin-restricted. Each method has its own state of each charge, which is the lowest that it found, except that one with a spread carrier has to be 0.7 eV lower to count, and one with a carrier trapped elsewhere 0.5 eV. Charges that weren't tried can be lower, as the film itself can trap further carriers. A bond is any contact within 0.45 Å of the covalent radii's sum that no third atom bridges at over 80°. Formation energies have the Fermi level at the method's own valence edge, and exchange atoms with fcc Ca and tetragonal In. They leave out what the glass itself gained, where undoing the defect shows a gain. If the Ca held all the change, its formal valence would be the charge plus 3. An atom's spin or share is that in its Voronoi cell.", "charges_tried": ["0", "−1"], "site": "2 of 6", "place_angstrom": [1.81, 6.92, 10.54], "bonds_of_the_In_that_was_there_in_r2scan": "O at 2.05, O at 2.06, O at 2.10, O at 2.13, O at 2.21 Å", "the_host_cells_atoms_by_number_of_bonds_in_r2scan": {"In": {"5": 19, "6": 22, "7": 1}, "O": {"3": 18, "4": 45}}, "structure_before_relaxing_made_from_the_r2scan_host": {"lattice_angstrom": [[11.011, 0.068, -0.165], [0.068, 11.144, -0.133], [-0.165, -0.133, 11.095]], "positions_angstrom": {"In1": [7.03, -0.02, 6.07], "In2": [4.35, 1.04, 2.38], "In3": [1.5, 3.74, 6.11], "In4": [4.07, 0.59, 5.66], "In5": [9.76, 1.9, 5.85], "In6": [2.06, 3.99, 1.46], "In7": [8.96, 6.76, 9.19], "In8": [4.43, 3.68, 4.16], "In9": [1.28, 1.37, 3.25], "In10": [10.32, 9.56, 10.02], "In11": [4.22, 0.92, 9.65], "In12": [7.34, 2.62, 3.41], "In13": [8.69, 1.76, 9.04], "In14": [-0.02, 4.13, 9.11], "In15": [7.25, 8.34, 1.1], "In16": [4.7, 8.83, 3.57], "In17": [3.18, 4.11, 9.5], "In18": [10.09, 4.4, 3.82], "In19": [7.63, 0.73, 0.72], "In20": [4.25, 5.98, 6.35], "In21": [1.49, 9.85, 4.96], "In22": [9.9, 9.94, 6.85], "In23": [6.92, 6.03, 3.45], "In24": [5.56, 6.45, 9.33], "In25": [1.92, 6.56, 4.07], "In26": [0.68, 6.75, 7.15], "In27": [6.13, 3.58, 0.26], "In28": [6.62, 7.95, 6.31], "In29": [9.26, 10.92, 3.19], "In30": [5.74, 3.12, 7.5], "In31": [9.79, 3.22, 0.81], "In32": [9.64, 7.81, 4.27], "In33": [10.13, 6.5, 1.19], "In34": [7.06, 9.64, 9.37], "In35": [8.12, 4.97, 6.66], "In36": [1.24, 9.05, 1.87], "In37": [1.43, 0.95, 7.62], "In38": [1.14, 0.89, 10.77], "In39": [4.53, 5.98, 1.22], "In40": [3.15, 8.77, 7.74], "In41": [4.33, 9.76, 0.11], "O42": [5.11, 10.19, 2.05], "O43": [9.52, 5.24, 10.54], "O44": [8.65, 11.01, 9.92], "O45": [2.85, 0.16, 3.95], "O46": [2.54, 7.28, 6.13], "O47": [4.61, 4.86, 8.09], "O48": [2.59, 8.57, 3.64], "O49": [8.52, 7.2, 2.42], "O50": [8.08, 10.14, 1.71], "O51": [0.18, 7.49, 3.02], "O52": [2.35, 1.99, 9.32], "O53": [7.79, 3.33, 7.94], "O54": [5.53, 1.05, 7.16], "O55": [5.88, -0.08, 10.57], "O56": [8.72, 9.61, 4.87], "O57": [3.71, 6.19, 10.29], "O58": [3.35, 0.65, 0.51], "O59": [6.16, 1.99, 1.69], "O60": [5.39, 7.1, 4.83], "O61": [9.91, 8.45, 8.28], "O62": [7.83, 2.53, 10.87], "O63": [9.98, 5.62, 7.68], "O64": [8.27, 4.38, 2.69], "O65": [6.4, 5.63, 0.02], "O66": [8.12, 6.62, 5.2], "O67": [0.27, 2.66, 4.56], "O68": [1.69, 4.87, 7.91], "O69": [3.0, 2.7, 2.93], "O70": [0.55, 10.55, 0.57], "O71": [0.06, 2.7, 7.42], "O72": [5.48, 9.96, 5.2], "O73": [7.41, 9.51, 7.35], "O74": [1.59, 7.82, 8.71], "O75": [5.72, 7.46, 2.23], "O76": [2.99, 4.85, 5.04], "O77": [5.36, 1.8, 4.26], "O78": [8.74, 3.63, 5.21], "O79": [0.32, 10.54, 3.27], "O80": [2.81, 2.13, 6.41], "O81": [2.68, 5.85, 2.25], "O82": [4.92, 7.66, 7.63], "O83": [0.08, 0.13, 6.09], "O84": [0.31, 5.56, 5.18], "O85": [8.73, 0.65, 7.25], "O86": [5.87, 4.4, 5.75], "O87": [5.76, 8.32, 10.48], "O88": [10.94, 4.69, 1.92], "O89": [8.12, 1.07, 4.62], "O90": [10.43, 2.46, 10.0], "O91": [9.04, 1.66, 2.17], "O92": [0.21, 7.83, 0.25], "O93": [3.97, 3.93, 0.47], "O94": [3.68, 10.12, 9.2], "O95": [0.08, 8.41, 5.86], "O96": [0.82, 2.22, 1.38], "O97": [8.41, 8.28, 10.51], "O98": [1.36, 4.76, 10.62], "O99": [7.26, 6.47, 7.96], "O100": [0.39, 10.95, 8.88], "O101": [2.91, 8.42, 0.78], "O102": [5.14, 2.74, 9.5], "O103": [5.55, 4.65, 2.72], "O104": [2.72, 10.44, 6.56], "Ca105": [1.81, 6.92, 10.54]}}, "gap_in_hse06_ev": 2.09, "gap_in_r2scan_ev": 1.08, "levels": [{"charges": "0/−1", "above_valence_edge_in_hse06_ev": 1.01, "below_conduction_edge_in_hse06_ev": 1.09, "above_valence_edge_in_r2scan_ev": 0.42, "notes_on_hse06": ["Here the spin changes on the atoms beside the Ca, and hardly on the Ca itself."]}], "vertical_levels": [{"from_charge": "0", "to_charge": "−1", "above_valence_edge_in_hse06_ev": 2.39, "below_conduction_edge_in_hse06_ev": -0.3, "notes_on_hse06": ["Here it lies within the conduction band."]}, {"from_charge": "−1", "to_charge": "0", "above_valence_edge_in_hse06_ev": 0.05, "below_conduction_edge_in_hse06_ev": 2.04}], "states_in_hse06": [{"charge": "0", "unpaired_electrons": 1, "carriers": "on or beside the defect", "lowest_of_the_charges_tried_at_fermi_levels": "below 1.01 eV", "formation_energy_in_r2scan_ev": -0.82, "bonds_of_the_added_Ca": "O at 2.17, O at 2.25, O at 2.25, O at 2.29, O at 2.33, O at 2.86 Å", "atoms_with_most_spin": [{"atom": "O74", "spin": 0.63, "from_the_added_atom_angstrom": 2.3, "bonds": "In at 2.12, In at 2.17, Ca at 2.29 Å"}, {"atom": "O61", "spin": 0.33, "from_the_added_atom_angstrom": 3.5, "bonds": "In at 2.12, In at 2.13, In at 2.22 Å"}], "other_minima": [{"uncorrected_energy_over_this_in_hse06_ev": 0.16, "unpaired_electrons": 1}], "unpaired_electrons_tried_in_either_method": [1], "starts": {"HSE06": 4, "r²SCAN": 10}, "largest_force_ev_per_angstrom": 0.027, "relaxed_positions_of_atoms_that_moved_over_0.15_angstrom": {"In1": [7.19, -0.12, 6.02], "In10": [10.08, 9.54, 10.37], "In22": [10.19, 10.03, 7.2], "In33": [10.05, 6.49, 1.36], "O50": [8.23, 10.16, 1.55], "O51": [0.14, 7.47, 3.2], "O54": [5.69, 1.03, 7.05], "O56": [8.62, 9.67, 4.69], "O61": [10.18, 8.42, 8.56], "O64": [8.22, 4.42, 2.9], "O74": [1.41, 7.82, 8.69], "O78": [8.91, 3.65, 5.38], "O92": [0.01, 7.94, 0.54], "O95": [-0.01, 8.45, 6.01], "O98": [1.37, 4.51, 10.59], "Ca105": [1.66, 6.82, 10.73]}}, {"charge": "−1", "unpaired_electrons": 0, "lowest_of_the_charges_tried_at_fermi_levels": "above 1.01 eV", "formation_energy_in_r2scan_ev": -0.4, "correction_included_in_hse06_ev": 0.16, "bonds_of_the_added_Ca": "O at 2.16, O at 2.18, O at 2.25, O at 2.25, O at 2.37 Å", "unpaired_electrons_tried_in_either_method": [0], "starts": {"HSE06": 2, "r²SCAN": 8}, "largest_force_ev_per_angstrom": 0.013, "relaxed_positions_of_atoms_that_moved_over_0.15_angstrom": {"In22": [10.07, 9.99, 6.98], "O61": [9.78, 8.52, 8.37], "O64": [8.2, 4.41, 2.86], "O78": [8.84, 3.65, 5.33], "O92": [0.05, 7.95, 0.4], "O98": [1.37, 4.52, 10.6]}}]}